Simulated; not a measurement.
{"formula": "Mg2FeIrGe2", "space_group": "Ibam", "property": "orbital make-up of the electronic states", "method": {"name": "r²SCAN, with Löwdin's projections of the states", "program": "our DFT code", "known_error": "In our tests on 61 crystals, our DFT code and VASP agreed within 0.05 eV on a centre and 1 point on a share nine times in ten, but another choice of orbitals often changes a share by 10 to 60% of itself, and typically moves a centre by 0.1 eV, or by 0.3 for an early metal's d and 0.7 for a metal's p."}, "notes": ["Our DFT code projects the states on free atoms' orbitals, made orthogonal by Löwdin's method, and our own script averages over energy, so counts and shares are approximate.", "A shell's centre is the mean energy of the middle 80% of its filled states, over all its element's atoms, and its marks are the means around their 10% and 90% points. Its count includes its share of the bonds, so a formally empty shell has one too.", "Energies are from the Fermi level, and states are counted down to −12 eV, or −17 for Ge 4s and Ge 4p. A shell may have gaps between its marks, so its centre is a mean and needn't be a level. Weight in a distant band can pull a mark far out, and the centre too.", "Densities of states are of both spins, and are converged to about 5%, except beside narrow peaks and in dips. Those at the Fermi level are averaged over about 0.1 eV, so beside a steep edge they take in its tail.", "The rest of the states lies in shells that aren't named, such as most elements' outer s, or in no orbital, as between the atoms. Most metals' empty p shells aren't projected on, so their neighbours' counts and shares take in part of that weight.", "These states are calculated without spin–orbit coupling, which would split Ir 5d.", "The remaining notes are on the crystal's structure and ground state.", "r²SCAN puts the magnetic metals Cr, Fe and Co too low in energy beside many of their compounds, so one that has been made can seem unstable, most of all where that element is among its competing phases.", "r²SCAN can give a metal moments that are too large, or that the real one lacks, and can choose the wrong order."], "values": {"filled_shells": {"Fe 3d": {"electrons_per_atom": 6.8, "centre_eV": -3.01, "lower_mark_eV": -4.9, "upper_mark_eV": -0.8}, "Ir 5d": {"electrons_per_atom": 8.3, "centre_eV": -3.42, "lower_mark_eV": -5.8, "upper_mark_eV": -1.2}, "Ge 4s": {"electrons_per_atom": 1.6, "centre_eV": -9.38, "lower_mark_eV": -10.9, "upper_mark_eV": -4.0}, "Ge 4p": {"electrons_per_atom": 3.6, "centre_eV": -3.66, "lower_mark_eV": -6.2, "upper_mark_eV": -1.1}}, "states_at_the_fermi_level_per_eV_per_atom": 0.2, "mean_states_per_eV_per_atom_in_ranges_from_the_fermi_level": {"−1.5 to 0 eV": 0.47, "−0.3 to 0 eV": 0.28, "0 to 0.3 eV": 0.41, "0 to 1.5 eV": 0.55}, "shares_at_the_fermi_level_percent": {"Ge 4p": 31, "Fe 3d": 28, "Ir 5d": 23, "Ge 4s": 3, "the rest": 16}, "states_at_the_fermi_level_per_eV_per_atom_of_its_element": {"Fe 3d": 0.34, "Ir 5d": 0.28, "Ge 4s": 0.016, "Ge 4p": 0.19}}, "structure": {"cell": {"a": 5.532, "b": 12.602, "c": 5.73}, "sites": [["Mg", "8j", 0.2382, 0.3383, 0], ["Fe", "4a", 0, 0, 0.25], ["Ir", "4b", 0.5, 0, 0.25], ["Ge", "8j", 0.2371, 0.1212, 0]], "relaxed_in": "r²SCAN", "starting_structure": "a calculated one from the Alexandria database"}, "ground_state": {"method": "r²SCAN", "program": "our DFT code", "energy_above_hull_meV_per_atom": 76, "magnetic_order": "antiferromagnetic"}, "notes_on_the_results": {"notes": ["Within 1.5 eV of the Fermi level the density of states, per eV and atom and averaged over about 0.1 eV, is highest (0.75) at +0.35 eV. Within 1.5 eV of the Fermi level it is lowest (0.20) at −0.05 eV."]}, "run_times": {"this_property": ["Our DFT code, r²SCAN single point with density of states (24 atoms, 7×7×7 k-mesh, 13×13×13 k-mesh for the density of states, spin-polarised): 7.5 min on 16 vCPUs (AMD EPYC)."]}}